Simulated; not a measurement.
{"formula": "Ba4Co6F19", "space_group": "C2", "property": "refractive index and optical absorption", "method": {"name": "r²SCAN+U by independent particles, moved to HSE06's gap, without excitons, local fields, phonons or spin–orbit coupling", "program": "dft", "known_error": "We have no test on magnets, and in our tests on 54 other crystals with direct gaps over 1.2 eV, it missed the refractive index measured below the gap by 3% on average."}, "notes": ["In a magnet one shift for all transitions is crude, and those within an ion's own shell, which colour many such crystals, are missing.", "The onsets share the error of HSE06's gap. In our tests on 44 magnetic insulators of 3d metals, HSE06 missed the measured gap, mostly an edge of absorption, by 0.7 eV on average, and was usually too wide.", "Coordinates of k are in the reciprocal axes of the conventional cell.", "The remaining notes are on the crystal's structure and ground state.", "In our tests on five chlorides and bromides, the gap in r²SCAN with a U was up to 1.5 eV too narrow. We have tested no fluoride, whose gap may be several eV too narrow.", "r²SCAN+U can choose the wrong magnetic order, or give one to a crystal that really has none.", "With a U, an order of the d orbitals can distort a crystal far more than it really does."], "caution": "Some of these results are doubtful; see the notes after them.", "values": {"refractive_index_at_long_wavelengths": 1.63, "electronic_permittivity": 2.65, "refractive_index_at_589_nm": 2.37, "refractive_index_at_589_nm_by_polarisation": {"along c": 3.73, "along b": 1.39, "perpendicular to the bc plane": 1.57}, "birefringence_at_long_wavelengths": 0.18, "birefringence_at_589_nm": 2.336, "abbe_number": null, "onset_of_direct_absorption_at_1_per_μm_eV": 2.09, "onset_above_band_gap_eV": 0.05, "onset_of_direct_absorption_at_10_per_μm_eV": 2.09, "direct_absorption_at_589_nm_per_μm": 52, "efficiency_of_an_ideal_solar_cell_0.5_μm_thick_by_direct_absorption_percent": 3.7}, "structure": {"cell": {"a": 13.313, "b": 9.456, "c": 9.352, "beta": 134.47}, "sites": [["Ba", "4c", 0.1666, 0, 0.5], ["Ba", "4c", 0.1667, 0.3332, 0.8343], ["Co", "2a", 0, 0.0038, 0], ["Co", "2a", 0, 0.327, 0], ["Co", "4c", 0.0019, 0.6704, 0.1402], ["Co", "4c", 0.1579, 0.6666, 0.6569], ["F", "2b", 0, 0.1677, 0.5], ["F", "2b", 0, 0.5162, 0.5], ["F", "2b", 0, 0.817, 0.5], ["F", "4c", 0.0003, 0.1661, 0.1484], ["F", "4c", 0.0415, 0.453, 0.2088], ["F", "4c", 0.0468, 0.8844, 0.8754], ["F", "4c", 0.1662, 0.6283, 0.8764], ["F", "4c", 0.1691, 0.7097, 0.4565], ["F", "4c", 0.1758, 0.6591, 0.174], ["F", "4c", 0.2115, 0.3342, 0.171], ["F", "4c", 0.2119, 0.9976, 0.254]], "relaxed_in": "r²SCAN+U (U = 2.3 eV on Co)", "starting_structure": "a calculated one from the Alexandria database"}, "ground_state": {"method": "r²SCAN+U", "program": "dft", "energy_above_hull_meV_per_atom": 48, "magnetic_order": "ferrimagnetic"}, "notes_on_the_results": {"notes": ["Every transition is moved up by 0.79 eV, which makes the least direct gap 2.09 eV, as in HSE06. The band gap in HSE06 is 2.03 eV, and without a phonon or the flip of a spin nothing is absorbed between the two.", "The transition across r²SCAN+U's least direct gap, at the zone-boundary point k = (0.5, 0.5, 0), is weak: its Kane energy 2|p|²/m is 0.23 eV, as a mean over polarisations. That is summed over the 2 transitions within about 0.03 eV of the lowest. No transition at that point up to 3.0 eV higher has a mean Kane energy of 1 eV. But absorption is strong just above that gap, so the transition across the least direct gap doesn't describe the edge.", "Some polarisation reaches 1 per μm at 2.09 eV, but from 2.34 to 2.97 eV none does, and only at 4.56 eV do they all. The first polarisation lies along c and the last along b, 90° apart. In between, the strongest absorption falls back to 0.00 per μm, at 2.34 eV.", "Light of 589 nm lies above the direct gap, so the index there is the real part of a complex one, which we haven't tested and which can change fast with the wavelength. The mean index doesn't rise from 656 nm to 486, where it is 1.90 and 1.43, so it has no Abbe number.", "Sunlight (AM1.5G) offers 13.9 mA/cm² above the band gap of 2.03 eV, of which a film 500 nm thick on a mirror, with no reflection at its front, absorbs 2.4 by direct transitions. With only the radiative loss of a perfect absorber with that gap, a film's efficiency would be 3.7%.", "A weaker band lies below the main absorption, and the onset at 1 per μm may be either's.", "The remaining notes are on the crystal's structure and ground state.", "The crystal's relaxation began in space group I23 with 29 atoms in the primitive cell, and didn't keep that symmetry.", "The lowest calculated mixture of competing phases rests on the fitted energy of Co, with which that metal's compounds are usually off by 0.1 eV for each of its atoms, and seldom by over 0.3. Alloys and other metal-rich compounds of Co are left out in r²SCAN+U, and one of them might lower the mixture."]}, "run_times": {"this_property": ["HSE06 single point with band energies (29 atoms, 3×3×3 k-mesh, bands at 5 k-points, spin-polarised): 3.6 min on 16 vCPUs (AMD EPYC).", "r²SCAN+U single point with independent-particle optics (29 atoms, 6×6×6 k-mesh, 277 bands, k·p interpolation between the k-points, spin-polarised): 8.8 min on 16 vCPUs (AMD EPYC).", "r²SCAN+U single point with independent-particle optics (29 atoms, 6×6×6 k-mesh, 1 k-point for the optics, 88 empty bands, spin-polarised): 10 min on 16 vCPUs (AMD EPYC).", "Together these used 6.0 vCPU-hours."]}}